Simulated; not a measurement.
{"formula": "RhIr2Zn8", "space_group": "Immm", "property": "plasma frequency and Fermi velocity", "method": {"name": "r²SCAN", "program": "The DFT code and BoltzTraP2 26.3.1", "known_error": "In our tests on 28 metals, its plasma frequencies missed the measured ones by 13% in the median and were mostly too high, most of all in the magnets Fe and FeSn, at 1.7 and 2.6 times the measured."}, "notes": ["BoltzTraP2 interpolated the bands from 221 irreducible k-points. The sums over the Fermi surface are at 300 K, without spin–orbit coupling. The plasma frequency is Drude's, unscreened. All electrons are taken to have one mean free path λ, which isn't calculated. Correlations that make electrons heavier are left out."], "values": {"plasma_frequency_eV": 4.53, "rms_fermi_velocity_1e5_m_per_s": 6.31, "resistivity_times_mean_free_path_1e-16_ohm_m2": 15.9, "lowest_plasma_frequency_eV": 3.02, "highest_plasma_frequency_eV": 6.07, "resistivity_times_mean_free_path_along_best_axis_1e-16_ohm_m2": 8.58, "resistivity_times_mean_free_path_along_worst_axis_1e-16_ohm_m2": 37.7}, "structure": {"cell": {"a": 4.125, "b": 6.834, "c": 11.02}, "sites": [["Rh", "2a", 0, 0, 0], ["Ir", "4i", 0, 0, 0.2865], ["Zn", "4h", 0, 0.1846, 0.5], ["Zn", "4j", 0.5, 0, 0.1421], ["Zn", "8l", 0, 0.2994, 0.1446]], "relaxed_in": "r²SCAN", "starting_structure": "a calculated one from the Alexandria database"}, "ground_state": {"method": "r²SCAN", "program": "dft", "energy_above_hull_meV_per_atom": 49, "magnetic_order": "none"}, "notes_on_the_results": {"notes": ["The plasma frequency is 6.07 eV along a, 3.96 along b and 3.02 along c, with a root mean square of 4.53. On their own k-mesh, these sums have 0.28 states per eV and atom at the Fermi level.", "The resistivity times λ is 8.58 × 10⁻¹⁶ Ω m² along a, 22.0 along b and 37.7 along c, with a harmonic mean of 15.9."]}, "run_times": {"this_property": ["r²SCAN single point with band energies, 3 runs (11 atoms, 300 k-points): from 10 s (bands at 98 k-points) to 19 s (bands at 320 k-points) on 16 vCPUs (AMD EPYC), summing to 42 s.", "BoltzTraP2, band interpolation and Boltzmann transport, 2 runs (11 atoms, 6 bands): 9 s (98 irreducible k-points) and 10 s (221 irreducible k-points) on 4 vCPUs (Intel Xeon).", "Together these used 12 vCPU-minutes."]}}